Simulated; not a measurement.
{"material": "amorphous SiO₂/largely crystalline HfO₂ with an oxide layer of 75% Ac and 25% Mg", "family": "dipole layers between amorphous silica and largely crystalline hafnia", "design": {"dopant": "Mg", "codopant": "Ac", "share": 75}, "added_cations_1e14_per_cm2": {"Ac": 5.44, "Mg": 1.81}, "method": "Learned potentials made this structure. NEP89 quenched the two films, and PET-MAD relaxed them, and then, with every mass set to 25 u, melted the middle of the stack at 5000 K, held it at 3200 K for 4.5 ps, cooled it to 1400 K in 9 ps and then to 100 K, and relaxed it. r²SCAN at 500 eV (PAW, Γ point, dipole correction) then relaxed it for up to 12 steps, towards 0.12 eV/Å. Atoms tagged 0 stayed where the potentials put them, and those tagged 2 moved as one body. The undoped stacks' and crystalline oxides' values were calculated beforehand in the DFT code, with the same PAW files. A threshold shift is the vacuum step of a blank, which is the same stack with a layer of HfO₂, less this stack's.", "check_against_measurements": "This method missed its check: for six elements, differences between mean shifts were 0.32 V off, where 0.25 was allowed and predicting no change gives 0.44. That supports a large change's direction, and not its size. The other quantities are unchecked. No measured shift was compared for Ac.", "limits": "There is no silicon channel, gate metal or fixed charge, and the layer was put at the interface by hand. The potentials have no explicit long-range electrostatics. PET-MAD's energies favour large dipoles more than r²SCAN's do, so it probably exaggerates differences between layers. The slab's free faces can set its gap. The melt's height is fixed by an assumed volume for each oxide, which the added thickness mostly repeats.", "note": "This is one small glass. Its step scatters from glass to glass by 0.6 to 1.2 V, depending on the layer, so only the mean of many is a prediction. A state's shares are as the DFT code divides it among the atoms, and another division would give other shares.", "zero_of_the_shifts": "The blank only adds HfO₂ to HfO₂, which should shift nothing, yet its vacuum step lies 0.26 ± 0.05 V from that of the stack with no layer, for an unknown cause. So the zero of these shifts is unsure by about that much, and those from the blank were mostly more negative than the measured ones.", "threshold_shift_of_all_cells_V": {"mean": -0.437, "standard_error": 0.076, "cells": 127, "mean_from_the_stack_with_no_layer": -0.168}, "r2SCAN": {"vacuum_step_hafnia_less_silica_eV": -1.923, "slab_gap_eV": 3.388, "highest_filled_state_shares": {"Si": 0.02, "O": 0.96, "Hf": 0.01, "Ac": 0.0, "Mg": 0.0}, "lowest_empty_state_shares": {"Si": 0.0, "O": 0.42, "Hf": 0.54, "Ac": 0.03, "Mg": 0.01}, "threshold_shift_V": 0.527, "largest_force_left_eV_per_angstrom": 0.105, "dopants": {"Ac": {"effective_coordination_number": 5.62, "oxygen_bond_angstrom": 2.551, "share_of_its_oxygens_on_Si": 0.45, "share_of_its_oxygens_on_Hf": 0.7}, "Mg": {"effective_coordination_number": 3.91, "oxygen_bond_angstrom": 1.997, "share_of_its_oxygens_on_Si": 0.56, "share_of_its_oxygens_on_Hf": 0.44}}, "Si_O_Si_bridges": 40, "oxygens_on_one_Si": 16, "O_O_bonds": 0}, "structure_from_the_learned_potentials": {"cell_angstrom": [10.5, 10.5, 29.0], "elements": "Si O O Si O O O O O O O O O O Si O O O O Si O Si O Si O O O Si O O Si O Si Si O O O O O Si O O Si Si Si Si Si O O O O O O Si Si O O O Si Si Si Si O O O O O O Si Si O O O O Hf O O Hf Hf O O Hf O O O O O Hf Hf O O Hf Hf O O Hf O O O O O Hf O O O Hf Hf Hf O O Hf O O O Hf O O O O O O O O Hf O Hf Hf Hf Hf O O O O O O O O Hf Hf Hf Hf O O O O Ac O Mg Mg O O Ac O O Ac O O O O Ac Ac O Ac", "tags": "1001111100110100100000001010110110011001000101000001100100111100111110012212212222211111122211212111212122211212122211221122112121112212122211111111111111111111111", "positions_angstrom": [[5.432, 5.34, 9.798], [6.033, 1.217, 6.208], [3.886, 8.082, 8.524], [3.558, 4.342, 11.694], [3.185, 9.54, 19.058], [1.209, 9.176, 13.519], [0.074, 0.56, 9.08], [9.24, 4.716, 11.65], [4.447, 2.524, 7.935], [1.002, 2.716, 5.171], [2.325, 0.497, 16.555], [7.412, 2.876, 11.679], [8.086, 0.843, 7.894], [1.65, 7.585, 9.685], [3.244, 1.565, 8.464], [6.092, 9.52, 7.74], [2.693, 3.076, 12.181], [9.304, 9.105, 7.943], [6.905, 5.936, 5.937], [1.547, 9.244, 5.775], [5.449, 5.414, 8.187], [9.769, 4.477, 8.404], [0.288, 3.91, 7.304], [2.596, 6.413, 5.898], [4.855, 0.564, 12.659], [10.462, 9.365, 5.496], [8.399, 10.192, 10.278], [6.982, 0.121, 6.91], [6.929, 4.992, 10.256], [4.28, 4.258, 10.211], [2.14, 1.703, 5.786], [2.237, 5.396, 11.382], [4.774, 8.092, 11.386], [4.805, 9.402, 8.711], [7.857, 9.764, 5.842], [8.907, 3.481, 9.354], [3.26, 8.241, 12.01], [8.753, 5.523, 7.714], [1.642, 5.239, 5.3], [2.304, 1.859, 15.65], [5.622, 3.816, 6.036], [9.032, 7.354, 5.879], [8.516, 5.862, 6.15], [4.958, 1.004, 14.236], [4.952, 2.414, 6.384], [0.974, 0.861, 10.364], [9.152, 8.893, 6.308], [4.192, 6.049, 5.879], [2.104, 0.169, 5.234], [2.278, 7.878, 5.193], [9.487, 4.816, 5.289], [2.494, 1.57, 9.938], [1.64, 10.033, 11.11], [5.515, 5.344, 6.551], [2.284, 7.912, 8.276], [5.146, 9.339, 10.334], [2.138, 6.531, 7.453], [2.01, 1.713, 7.422], [9.069, 10.433, 8.861], [1.657, 8.652, 12.051], [1.123, 6.286, 10.542], [8.139, 4.018, 10.738], [3.814, 0.082, 8.302], [1.738, 9.137, 7.379], [0.248, 5.372, 9.514], [0.274, 1.749, 11.462], [5.008, 6.726, 10.568], [2.772, 3.083, 16.639], [6.911, 7.486, 13.641], [0.465, 4.179, 5.714], [3.65, 2.209, 5.437], [7.184, 5.971, 13.311], [7.246, 10.167, 23.762], [1.998, 3.156, 23.78], [8.426, 8.449, 19.872], [1.998, 10.161, 23.767], [4.442, 6.653, 23.829], [1.54, 8.266, 19.522], [5.871, 3.156, 22.288], [9.686, 3.16, 23.826], [7.246, 3.163, 23.756], [0.626, 10.161, 22.296], [9.687, 6.663, 23.819], [10.05, 8.48, 18.78], [5.797, 8.203, 12.651], [8.193, 2.844, 19.314], [0.473, 2.986, 20.238], [6.686, 1.364, 19.541], [4.86, 8.424, 19.318], [1.998, 6.663, 23.778], [4.442, 3.151, 23.823], [0.628, 3.162, 22.305], [4.003, 5.21, 19.996], [9.266, 0.644, 13.88], [10.011, 4.911, 22.01], [6.67, 4.056, 13.629], [2.034, 8.409, 21.816], [8.297, 0.077, 19.793], [4.884, 8.218, 17.308], [6.267, 1.97, 14.274], [7.282, 8.41, 21.811], [7.3, 4.911, 19.528], [10.009, 8.412, 22.004], [0.189, 8.159, 15.679], [2.037, 4.913, 21.823], [8.54, 8.411, 23.393], [3.29, 1.404, 23.401], [6.506, 9.502, 16.629], [6.484, 7.613, 15.258], [7.284, 4.919, 21.807], [9.797, 1.448, 19.699], [4.441, 10.153, 23.826], [5.635, 10.177, 20.169], [9.687, 10.161, 23.819], [8.537, 1.411, 23.39], [7.281, 1.412, 21.804], [8.592, 3.587, 14.364], [6.466, 0.785, 17.665], [10.01, 1.414, 22.006], [4.754, 1.404, 22.004], [3.454, 1.624, 14.486], [5.849, 6.401, 20.14], [4.76, 4.907, 22.013], [3.29, 8.403, 23.402], [5.694, 3.316, 20.076], [5.526, 6.046, 16.443], [8.538, 4.911, 23.393], [9.712, 9.279, 14.364], [5.872, 10.157, 22.293], [3.41, 7.082, 19.938], [1.838, 7.295, 17.747], [8.227, 8.437, 13.387], [2.034, 1.416, 21.816], [4.758, 8.405, 22.011], [8.355, 9.725, 15.95], [7.248, 6.662, 23.772], [0.714, 10.35, 20.161], [0.628, 6.662, 22.301], [5.877, 6.657, 22.298], [3.293, 4.904, 23.406], [2.531, 5.021, 17.187], [5.921, 4.531, 15.373], [7.051, 8.49, 18.472], [4.481, 5.294, 18.042], [5.19, 10.229, 15.232], [0.266, 3.56, 12.914], [0.665, 7.341, 11.779], [3.215, 1.263, 11.949], [0.71, 4.782, 19.602], [3.501, 6.167, 15.808], [7.191, 5.473, 17.641], [7.407, 0.507, 12.175], [0.525, 4.92, 17.551], [0.875, 2.249, 15.007], [9.593, 6.734, 17.176], [2.565, 4.171, 19.142], [0.757, 6.594, 20.265], [0.049, 1.5, 17.937], [8.607, 6.374, 19.734], [2.406, 1.408, 18.903], [8.975, 1.934, 15.932], [4.79, 4.552, 12.713], [2.648, 8.574, 15.869]]}, "structure_after_r2SCAN": {"cell_angstrom": [10.5, 10.5, 29.0], "elements": "Si O O Si O O O O O O O O O O Si O O O O Si O Si O Si O O O Si O O Si O Si Si O O O O O Si O O Si Si Si Si Si O O O O O O Si Si O O O Si Si Si Si O O O O O O Si Si O O O O Hf O O Hf Hf O O Hf O O O O O Hf Hf O O Hf Hf O O Hf O O O O O Hf O O O Hf Hf Hf O O Hf O O O Hf O O O O O O O O Hf O Hf Hf Hf Hf O O O O O O O O Hf Hf Hf Hf O O O O Ac O Mg Mg O O Ac O O Ac O O O O Ac Ac O Ac", "tags": "1001111100110100100000001010110110011001000101000001100100111100111110012212212222211111122211212111212122211212122211221122112121112212122211111111111111111111111", "positions_angstrom": [[5.346, 5.314, 9.793], [6.033, 1.217, 6.208], [3.886, 8.082, 8.524], [3.418, 4.426, 11.653], [2.938, 9.672, 18.938], [1.106, 9.343, 13.255], [-0.014, 0.702, 9.101], [9.162, 4.812, 11.591], [4.447, 2.524, 7.935], [1.002, 2.716, 5.171], [2.233, 0.677, 16.59], [7.46, 2.861, 11.67], [8.086, 0.843, 7.894], [1.545, 7.548, 9.607], [3.244, 1.565, 8.464], [6.092, 9.52, 7.74], [2.431, 3.314, 12.238], [9.304, 9.105, 7.943], [6.905, 5.936, 5.937], [1.547, 9.244, 5.775], [5.449, 5.414, 8.187], [9.769, 4.477, 8.404], [0.288, 3.91, 7.304], [2.596, 6.413, 5.898], [4.481, 0.629, 12.6], [10.462, 9.365, 5.496], [8.371, 10.168, 10.274], [6.982, 0.121, 6.91], [6.828, 4.945, 10.265], [4.191, 4.236, 10.187], [2.14, 1.703, 5.786], [2.286, 5.571, 11.25], [4.698, 8.084, 11.347], [4.805, 9.402, 8.711], [7.857, 9.764, 5.842], [8.87, 3.486, 9.333], [3.192, 8.217, 11.954], [8.753, 5.523, 7.714], [1.642, 5.239, 5.3], [2.063, 1.984, 15.633], [5.622, 3.816, 6.036], [9.032, 7.354, 5.879], [8.516, 5.862, 6.15], [4.688, 1.079, 14.151], [4.952, 2.414, 6.384], [1.066, 0.732, 10.281], [9.152, 8.893, 6.308], [4.192, 6.049, 5.879], [2.104, 0.169, 5.234], [2.278, 7.878, 5.193], [9.487, 4.816, 5.289], [2.49, 1.58, 9.913], [1.612, 9.759, 10.683], [5.515, 5.344, 6.551], [2.284, 7.912, 8.276], [5.158, 9.336, 10.326], [2.138, 6.531, 7.453], [2.01, 1.713, 7.422], [9.053, 10.438, 8.868], [1.59, 8.632, 11.866], [1.048, 6.287, 10.504], [8.088, 4.045, 10.705], [3.814, 0.082, 8.302], [1.738, 9.137, 7.379], [0.224, 5.328, 9.495], [0.685, 1.371, 11.683], [4.973, 6.718, 10.554], [2.454, 3.301, 16.516], [6.834, 7.54, 13.578], [0.465, 4.179, 5.714], [3.65, 2.209, 5.437], [7.06, 6.013, 13.289], [6.978, 10.356, 23.616], [1.731, 3.345, 23.634], [8.226, 8.625, 19.732], [1.731, 10.349, 23.621], [4.174, 6.842, 23.682], [1.299, 8.408, 19.336], [5.603, 3.345, 22.142], [9.418, 3.349, 23.68], [6.978, 3.352, 23.61], [0.358, 10.35, 22.15], [9.42, 6.852, 23.673], [9.811, 8.652, 18.612], [5.708, 8.269, 12.62], [7.917, 3.001, 19.146], [0.188, 3.202, 20.104], [6.447, 1.518, 19.363], [4.604, 8.579, 19.182], [1.73, 6.852, 23.632], [4.174, 3.34, 23.677], [0.36, 3.351, 22.159], [3.737, 5.357, 19.836], [9.005, 0.81, 13.655], [9.743, 5.1, 21.864], [6.477, 4.096, 13.59], [1.767, 8.597, 21.67], [8.046, 0.245, 19.688], [4.674, 8.331, 17.19], [6.01, 2.019, 14.16], [7.015, 8.599, 21.665], [7.05, 5.106, 19.362], [9.741, 8.601, 21.858], [0.017, 8.464, 15.527], [1.77, 5.102, 21.677], [8.273, 8.6, 23.247], [3.022, 1.592, 23.255], [6.324, 9.595, 16.483], [6.38, 7.695, 15.189], [7.016, 5.107, 21.661], [9.546, 1.634, 19.571], [4.174, 10.342, 23.68], [5.377, 10.364, 20.018], [9.42, 10.35, 23.673], [8.27, 1.6, 23.244], [7.014, 1.6, 21.658], [8.333, 3.685, 14.428], [6.345, 0.927, 17.488], [9.742, 1.603, 21.86], [4.487, 1.593, 21.858], [3.184, 1.721, 14.432], [5.6, 6.579, 19.996], [4.492, 5.096, 21.867], [3.022, 8.592, 23.256], [5.409, 3.499, 19.943], [5.259, 6.154, 16.287], [8.27, 5.1, 23.247], [9.625, 9.487, 14.092], [5.604, 10.346, 22.147], [3.169, 7.236, 19.818], [1.634, 7.417, 17.601], [8.145, 8.48, 13.292], [1.766, 1.605, 21.67], [4.49, 8.594, 21.864], [8.13, 9.855, 15.749], [6.98, 6.851, 23.626], [0.443, 10.527, 20.042], [0.361, 6.85, 22.155], [5.609, 6.846, 22.152], [3.026, 5.093, 23.26], [2.226, 5.265, 17.05], [5.648, 4.593, 15.296], [6.874, 8.658, 18.324], [4.213, 5.441, 17.896], [4.921, 10.307, 15.156], [-0.164, 3.27, 12.894], [0.565, 7.334, 11.726], [2.721, 1.459, 12.254], [0.34, 4.997, 19.379], [3.261, 6.328, 15.646], [6.926, 5.665, 17.499], [7.044, 0.451, 12.007], [0.202, 5.158, 17.35], [0.603, 2.153, 14.998], [9.252, 6.982, 16.911], [2.229, 4.424, 19.004], [0.492, 6.78, 20.134], [-0.19, 1.647, 17.838], [8.379, 6.528, 19.572], [2.183, 1.612, 18.852], [8.626, 1.935, 15.935], [4.685, 4.596, 12.645], [2.489, 8.775, 15.721]]}, "run_times": ["melt and quench of 2 cells with the learned potential PET-MAD, 64 runs (163 atoms): 2,132 to 4,833 s each on 4 vCPUs (AMD EPYC, Intel Xeon).", "r²SCAN relaxation, 127 runs (163 atoms): 269 to 2,180 s each on 16 vCPUs (AMD EPYC, Intel Xeon).", "HSE06 single point, 4 runs (163 atoms): 701 to 1,604 s each on 16 vCPUs (AMD EPYC, Intel Xeon)."]}